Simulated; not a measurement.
{"formula": "Ca4(CN2)N2", "space_group": "Pnma", "property": "point defect", "of": {"defect": "interstitial N"}, "method": {"name": "r²SCAN supercell at one k-point, searched from several starting structures in PBEsol, relaxed in VASP, given its energies by single points in our DFT code, corrected for its size, and set against HSE06's band edges", "program": "VASP 6.6.1 for the supercells' structures, with our DFT code for their energies, our DFT code for the band edges and the permittivity, our DFT code for the search for higher spins, and pydefect 0.10.1 for the correction", "known_error": "This sort of defect wasn't checked systematically, but donors' levels deeper than 0.1 eV were 0.4 eV from measured ones on average, and anion vacancies' 0.6 eV; formation energies were 0.5 eV off for Schottky and Frenkel pairs, nearly all in halides, and a like calculation of neutral oxygen vacancies was 0.8 eV off. All those tests but the oxygen vacancies' had VASP's energies for the supercells, and not our DFT code's. For those energies the cells weren't relaxed again in our DFT code, which would usually change the energies only slightly. A capture's relaxation and emission peak are more sensitive to that."}, "notes": ["Charges from +3 to −3 were calculated, in a supercell of 108 atoms whose images lie 10.7 Å apart. There, at one mean-value k-point, away from Γ, VASP relaxed 25 defect structures with PBEsol, and then, with r²SCAN, the best at each charge that the defect held. A relaxation stops, often at its first step in the second functional, once it is predicted to gain under 4 meV more in the first or 8 meV in the second, and that gain is counted. One that runs out of steps may have up to 50 meV left. The size correction (after Kumagai and Oba) uses a static permittivity of 14.1 to 16.0 by axis.", "The remaining notes are on the crystal's structure and ground state.", "The gap in r²SCAN is typically 20 to 30% too narrow, by our tests."], "caution": "Some of these results are doubtful; see the notes after them.", "structure": {"cell": {"a": 11.414, "b": 3.555, "c": 13.841}, "sites": [["Ca", "4c", 0.1133, 0.25, 0.1718], ["Ca", "4c", 0.1403, 0.25, 0.7605], ["Ca", "4c", 0.3764, 0.25, 0.8845], ["Ca", "4c", 0.3797, 0.25, 0.46], ["C", "4c", 0.3603, 0.25, 0.0873], ["N", "4c", 0.2332, 0.25, 0.3154], ["N", "4c", 0.2672, 0.25, 0.0423], ["N", "4c", 0.4543, 0.25, 0.1318], ["N", "4c", 0.5003, 0.25, 0.6167]], "relaxed_in": "r²SCAN", "starting_structure": "a calculated one from the Materials Project"}, "values": {"host_band_gap_eV": 2.79, "stable_charges": null, "transition_levels": [{"charges": "+2/+1", "above_valence_band_eV": null, "below_conduction_band_eV": null}, {"charges": "+1/0", "above_valence_band_eV": 1.05, "below_conduction_band_eV": 1.73}, {"charges": "0/-1", "above_valence_band_eV": 1.74, "below_conduction_band_eV": 1.04}, {"charges": "-1/-3", "above_valence_band_eV": 2.13, "below_conduction_band_eV": 0.66}], "formation_energy_with_fermi_level_at_valence_band_top_eV": {"+2": null, "+1": 0.72, "0": 1.78, "-1": 3.52, "-3": 7.78}, "formation_energy_with_fermi_level_in_mid_gap_eV": 1.78, "growth_for_these_energies": {"favours_the_defect": "most", "chemical_potentials_from_elements_at_0_K_eV": {"N": -1.03}, "in_equilibrium_with": ["N₂ gas at 1000 K and 1 bar"]}, "opposite_growth": {"chemical_potentials_from_elements_at_0_K_eV": {"N": -1.77}, "in_equilibrium_with": ["solid Ca₂C₃ from our own calculations", "solid Ca₂N from the Materials Project"], "adds_to_formation_energy_eV": 0.74}, "unpaired_electrons": {"+2": 1, "+1": 2, "0": 1, "-1": 0, "-3": 0}}, "ground_state": {"method": "r²SCAN", "program": "our DFT code", "energy_above_hull_meV_per_atom": 0, "magnetic_order": "none"}, "notes_on_the_results": {"notes": ["Aligned by the mean electrostatic potential, HSE06's valence-band top lies 0.48 eV below r²SCAN's, and its conduction-band bottom 0.16 eV above r²SCAN's, whose gap is 2.14 eV with the supercell's settings. Unless it is said below, a deep level stays put while those edges move, so its depth changes by that edge's shift.", "The formation energies and levels are from single points in our DFT code with r²SCAN, at the same k-point, on the structures that VASP relaxed: the perfect cell's and the defect's at charges of +3, +2, +1, 0, −1, −2 and −3, and also as the trapped hole distorts it. The elements' energies are our DFT code's too, as the chemical potentials are. The structures, the spins, the orbitals that decide which states count and the relaxation that follows a capture are VASP's. So are r²SCAN's own gap and band edges above, and the energy by which the perfect crystal traps a carrier, which therefore compares only roughly with the energies here.", "The level (−1/−3) takes more than one electron at once (negative U), and there the charge −2 lies 0.27 eV higher with its hole self-trapped (and its self-interaction taken out).", "At a charge of −3, it has 1 C at 1.36 Å. At a charge of −1, it has 1 N at 1.50 Å. At a charge of 0, with one unpaired electron and 83% of the atoms' spin on two N, it has 1 N at 1.37 Å. At a charge of +1, with two unpaired electrons and 78% of the atoms' spin on two N, it has 1 N at 1.27 Å, and one N atom has moved 0.7 Å away from it. At a charge of +2, with one unpaired electron and 63% of the atoms' spin on two N, it has 1 N at 1.23 Å.", "From its element at 0 K, whatever else that would form, it costs 1.03 eV less.", "Where a closed shell's last filled and first empty orbitals lay close in energy and were at least partly localised, our DFT code relaxed it in r²SCAN both without spin and as a triplet. For the charge of +3, where they lay 0.07 eV apart, the triplet puts a hole into the valence band, and so isn't counted as a state of the defect; its total energy is 0.07 eV lower than the closed shell's. With the true, wider gap the defect might hold such a triplet, so the spin at +3 is unsure in r²SCAN. No state with opposed spins and no net moment was sought.", "No figures are given for its capture of an electron at a charge of +1, since its two charges' structures may be different orientations of the defect.", "This method gives each carrier all of its band edge's move from r²SCAN to HSE06, or none of it, though a carrier may really take a part. Carriers that several atoms near the defect share are given none, which may leave the calculated state too low at a charge of +3, +2 and +1. So the energy at a charge of +3 or +2 turns on that, and isn't settled. That leaves the list of stable charges and the level (+2/+1) unsettled.", "These numbers aren't settled, and are only for information. With the Fermi level at the valence-band top, the formation energy came out at 0.53 eV at a charge of +3 and 0.46 eV at +2. Counted from the valence-band top, the runs put the level (+2/+1) at 0.27 eV.", "With the Fermi level at the valence-band top, the formation energy is 5.92 eV at a charge of −2. By these runs that charge is never stable.", "N₂ is taken as no richer than at 1000 K and 1 bar, and all else is at 0 K. With the Fermi level less than 0.19 eV below the conduction-band bottom its energy is below zero, so it would form until it had pushed the Fermi level back.", "By this method, the last hole at a charge of +2 is bound hardly more deeply, if at all, than one that traps itself in the perfect crystal, which gains 0.31 eV with its self-interaction avoided. So it may belong or pass to the host, and that charge may not be stable. Each charge's spin was chosen at a k-point that splits degenerate levels, and in PBEsol unless another came close there or a triplet was run as above, so a higher one may be the true one. Only its likeliest places were calculated, so a lower one may have been missed. Only the nearest neighbours are listed, so longer bonds may be left out. HSE06 often makes so wide a gap too narrow, by a few tenths of an eV or, in the widest, by over 2 eV, so levels may lie further from one edge or both than is given, and one just inside the true gap may be missed. The edges' error also passes into the formation energies of charged states, and of those with a shallow or localised carrier.", "At some charges this defect may be lower with a carrier that traps itself beside it, since such a trap wasn't sought at every charge. So the values that this is likeliest to change aren't given, and the others are for the structures that were found."]}, "run_times": {"this_property": ["Our DFT code, r²SCAN single point (36 atoms, 20 k-points): 26 s on 4 vCPUs (Intel Xeon Platinum 8259CL).", "Our DFT code, HSE06 single point with band energies (36 atoms, 24 k-points, bands at 1 k-point): 2.7 min on 32 vCPUs (Intel Xeon).", "Our DFT code, r²SCAN single point with band energies (36 atoms, 48 k-points, bands at 4 k-points): 22 s on 4 vCPUs (AMD EPYC 9R45).", "Our DFT code, r²SCAN DFPT Γ-point phonons, permittivity and Born charges with their ground state (36 atoms, 28 k-points, further k-points of its own for the field's response): 89 s on 16 vCPUs (AMD EPYC).", "pydefect, finite-size charge corrections, 40 runs: 2 to 7 s each on 4 vCPUs, summing to 1.9 min.", "Our DFT code, r²SCAN relaxation of a supercell's atoms, to compare its spins, 2 runs (109 atoms, 1 k-point): 4.7 min (2 steps) and 30 min (spin-polarised, 6 steps) on 4 vCPUs (Intel Xeon).", "Our DFT code, r²SCAN single point, 9 runs (1 k-point): from 45 s (108 atoms) to 6.6 min (109 atoms, spin-polarised, charged cell) on 4 vCPUs (Intel Xeon), summing to 31 min.", "Our DFT code, r²SCAN single point with band energies (36 atoms, 48 k-points, bands at 13 k-points): 1.7 min on 4 vCPUs (Intel Xeon).", "Its runs, timed or not, include those on the perfect crystal, and any on an element, but not those behind its hull of competing phases."]}}